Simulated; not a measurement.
{"step": "NbBr5* → NbBr4* + Br*", "covered_by": "Br*, 10 in the cell, or 6.5 a nm²", "face": "NbSi₂(10-12)", "about": "Part of a network of reactions for the thermal atomic layer deposition of NbSi2 on itself. The slab was cut from the crystal at rev-vdW-DF2's lattice (a = 4.810, c = 6.607 Å), and is 7.6 Å thick, with its lowest 52% of atoms held and Si outermost. In rev-vdW-DF2 it had the lowest surface energy, by only 1 to 3%, of 24 endings of 6 low-index faces that aren't polar, each in its smallest cell, at chemical potentials midway between those of the film's equilibria with its two neighbouring solids. In rev-vdW-DF2's tests of this slab with Cl, CO and an adatom, a finer k-mesh than the energies' moved an energy of adsorption by up to 0.006 eV (0.5%), a wider cell (where the site was the same) by 0.01 eV (1.0%), and more held layers by 0.03 eV (2.5%), where the percentages are of those energies' mean size.", "method": "Plane-wave PAW DFT in our DFT code. rev-vdW-DF2 made the structures and vibrations, from starts that learned potentials proposed, and r²SCAN+rVV10, optB88-vdW and RPBE are single points on those structures. optB88-vdW is close kin to rev-vdW-DF2, so their agreement shows little. RPBE has no dispersion, so it binds large fragments too weakly, to the slab and to each other. A star marks what is adsorbed. Energies are electronic, with no zero-point energy unless they say so. PET-MAD ran with D3 dispersion. The slab is Nb27Si60, with its lowest 45 atoms held, in a cell of 1.53 nm² by 27.5 Å, with a dipole correction. Its k-mesh is 2×2 shifted for structures and 3×3 shifted for energies, which are extrapolated from a Gaussian smearing of 0.2 eV. Each energy had a search for lower electronic states. rev-vdW-DF2's also tested for a magnet, and the other methods have spin only where it found one. In a bond or a structure the slab's atoms are marked (s) and the layer's (l), and z is from the slab's highest atom under the layer alone. Atoms count as bonded within 1.22 times the sum of their covalent radii plus 0.1 Å, and hollows of different stacking aren't told apart. Wavenumbers are with the slab held still, so by the reduced mass the stretch of a bond to one of its atoms is too low, by up to about half where that atom is much the lighter. The layer is held still too, so the stretch of a heavy atom's bond to one of its light atoms can be several times too low. The layer's copies are spectators, and whatever the equation names is added to them. Every structure has that same count, which stay whole on the slab but are arranged anew, and its energy is taken against the layer alone, as its own search arranged it, which needn't be the lowest way. What is added can squeeze the spectators into the rest of a small cell, which can cost more than on a wide face at this coverage. Only a metal atom that is added, bare or in a complex, may bond to spectators, and not if one of its ligands is their like. Any other bond to one counts as another species, and so as another step. Whether such a layer would form, or last at a process's temperature, isn't tested here. Each reactant and product is at its lowest found, in a cell of its own with the whole layer. But NbBr5* was sought by landing the free molecule, so a lower form may lie behind a barrier. A path may pass through such a form, and the values still count from the given one.", "the_layer_alone_in_rev-vdW-DF2": {"copies_by_their_bonds": {"Br to 1 Nb and 1 Si": 6, "Br to 1 Si": 3, "Br to 1 Nb and 2 Si": 1}, "it_rebuilds_the_face": "It moves atoms of the slab by up to about 1.2 Å."}, "search": "The learned potential PET-MAD began 18 scans and 40 guesses with the bonds half made, tried tops in 64 further arrangements of the spectators, and refined the lowest. A further search put DFT's top on the clean face among the spectators. DFT tried only the lowest few paths, and a lower one may exist. Moves between sites, of the spectators too, are taken to be faster than the step.", "known_errors": ["Against 15 barriers of small molecules on Ru, Rh, Ir and NiAl, derived from measurements (three are those of functionals that match molecular beams, one of them RPBE), the mean absolute error was 0.41 eV (46% of the mean size) in rev-vdW-DF2, 0.50 (55%) in r²SCAN+rVV10, 0.35 (39%) in optB88-vdW and 0.16 (18%) in RPBE. On average rev-vdW-DF2 put the 7 from the gas 0.56 eV (77%) too low, the 5 splittings on the surface 0.29 eV (31%) too low and the 3 recombinations 0.28 eV (22%) too high. In rev-vdW-DF2, 29 differences between them of over 0.2 eV (0.87 on average) were 58% off, and 86% had the right sign. So rev-vdW-DF2 missed our pass mark (0.2 eV and 25%, with differences under 50% off and 85% right in sign). RPBE met it. Trends between faces are barely tested. No measured case had a halogen, a precursor or a large ligand, or was on Mo or a silicide.", "In all 26 whole reactions that were checked against tabulated enthalpies (of metal halides, carbonyls and RuO₄), all four methods put the way from the gaseous precursor to the film too far uphill, by a mean 1.6 to 1.9 eV a molecule (47% to 57% of the mean size). Their spread doesn't show this error, and how it's shared among the steps is unknown.", "That check is of clean faces. Among spectators only two values were checked, water's binding among O on Ru and CO's barrier to burning among O on Rh (with 0.44 of a layer, against the measured 0.5), and the mean absolute error was 0.18 eV (20% of the mean size) in rev-vdW-DF2, 0.33 (37%) in r²SCAN+rVV10, 0.18 (21%) in optB88-vdW and 0.27 (30%) in RPBE. These are too few for a pass.", "A lower arrangement may exist. A fragment that is no step's reactant has seldom had such a start.", "Of 161 random states and tops on covered faces, a search twice as long from another seed found one lower by over 0.1 eV for 29 (18%), by 1.12 eV at most, and only a higher one for 25. It found one for 1 of the 2 that had none.", "In 14 random cases with no spin in the narrower cells, VASP's r²SCAN+rVV10 gave the saddles' heights over their two ends within 0.008 eV of this program's on average (1.0% of their mean size), and 0.04 eV at worst."], "outcome": "On the lowest proposed path DFT found no saddle, and its start relaxed straight to the products. The top is no stationary point: DFT relaxed it with its reacting coordinates held where PET-MAD's path was highest, and with springs on any other bond within the adsorbate that was about to part.", "top_above_the_reactants_eV": {"covered": {"r²SCAN+rVV10": 0.46, "optB88-vdW": 0.48, "RPBE": 0.71}, "clean": {"rev-vdW-DF2": 0.13, "r²SCAN+rVV10": 0.11, "optB88-vdW": 0.13, "RPBE": 0.12}}, "top_above_the_free_molecule_eV": {"covered": {"r²SCAN+rVV10": -0.15, "optB88-vdW": -0.28, "RPBE": 1.13, "signs": "differ, but only by RPBE's"}, "clean": {"rev-vdW-DF2": -2.76, "r²SCAN+rVV10": -2.86, "optB88-vdW": -2.61, "RPBE": -0.96}}, "rates": {"about": "By transition-state theory, at kT/h over the highest in free energy of the top and the two sides, with no tunnelling, diffusion or count of equivalent paths. Where two fragments meet, a constant is per site, and is to be multiplied by both coverages. The adsorbate's atoms vibrate harmonically on a rigid slab, with imaginary modes and those under 50 cm⁻¹ raised to that, which understates the entropy of what is loosely bound. They leave out the layer's own vibrations and the entropy of its arrangements. The products apart have no energy here, so no rise to them is counted.", "°C": [200, 300, 400], "forward": {"rev-vdW-DF2_zero_point_change_to_the_top_eV": -0.01, "rev-vdW-DF2_prefactor_over_the_top_at_300_°C_per_s": "4.4e+12", "log10_rate_constant_per_s": {"rev-vdW-DF2": [7.4, 8.4, 9.0], "r²SCAN+rVV10": [7.8, 8.7, 9.3], "optB88-vdW": [7.6, 8.5, 9.1], "RPBE": [5.2, 6.5, 7.4], "range": [2.6, 2.2, 1.9], "range_without_RPBE": [0.4, 0.3, 0.3]}}, "from_the_gas": {"about": "Of an ideal gas that is trapped at every collision, and then either leaves or takes this step, on 15 sites a nm². It assumes a free way to where the path begins, which may be a ready hole in the layer, so the real chance may be orders of magnitude lower.", "collisions_per_site_and_s_at_10_Pa": [3600.0, 3300.0, 3100.0], "log10_chance_per_collision_if_the_way_in_is_free": {"rev-vdW-DF2": [-4.6, -4.5, -4.4], "r²SCAN+rVV10": [-3.7, -3.7, -3.8], "optB88-vdW": [-2.3, -2.6, -2.8], "RPBE": [-17.2, -14.9, -13.3], "range": [14.9, 12.3, 10.5], "range_without_RPBE": [2.3, 1.9, 1.6]}}}, "in_rev-vdW-DF2": {"apart": {"NbBr5*": "it lies clear of the slab", "Br*": "Br to 1 Nb and 1 Si"}, "along_the_path": {"top": {"eV_against_the_top_on_the_structures_mesh": 0.0, "parting_Nb1–Br2_Å": 3.62, "bonded": "Br to 1 Nb and 1 Si"}, "after": {"eV_against_the_top_on_the_structures_mesh": -0.1, "parting_Nb1–Br2_Å": 4.0, "bonded": "Br to 1 Nb and 1 Si"}}, "at_the_top": {"bonds_to_the_slab_Å": {"Br2–Si(s)": [2.44], "Br2–Nb(s)": [2.84]}, "own_bonds_Å": {"Nb1–Br3": 2.41, "Nb1–Br4": 2.41, "Nb1–Br5": 2.42, "Nb1–Br6": 2.42}, "bader_charge_e": -0.38, "bader_charges_e": {"Nb1": 1.78, "Br2": -0.55, "Br3": -0.4, "Br4": -0.4, "Br5": -0.41, "Br6": -0.41}, "work_function_eV": {"the_layer_alone": 4.99, "with_it": 4.9}, "moment_of_the_cell_μB": 0.79, "wavenumbers_cm-1": "8 14 18 20 27 32 54 57 60 77 79 89 95 146 222 301 317 320", "to_the_nearest_spectators_Å": ["Br2–Br(l) 3.49", "Br2–Br(l) 3.51", "Br2–Br(l) 3.56"], "structure_Å": "Nb1 0.00 0.00 4.76; Br2 -0.04 0.02 1.14; Br3 -1.03 2.09 4.12; Br4 -1.36 -1.93 4.29; Br5 0.10 0.11 7.17; Br6 2.30 -0.34 4.09; Nb(s) 0.97 0.42 -1.49; Si(s) -1.42 -0.58 -0.78; Br(l) 1.34 -3.17 1.41; Br(l) 1.66 3.06 1.60; Br(l) -1.64 3.11 0.39"}}, "notes": ["NbBr5* is bound differently on the clean face (Nb to 2 Nb and 5 Si; Br to 1 Nb (×2); Br to 1 Si (×2)), so the two faces' values are of unlike states.", "The two faces' tops are bound in unlike ways, so their difference includes a change of path.", "In RPBE the reactant lies above the free molecule at this structure, so barriers and rates from that state mean little there."], "doubts": ["The barrier to getting through the layer from the gas has no estimate here, and may be what limits this step.", "Some of these results are doubtful; see the notes after them."], "notes_on_the_results": {"doubts": ["NbBr5*, with the layer, moves an atom of the slab by about 1.22 Å, so it doesn't simply lie on the face as that was cut.", "In rev-vdW-DF2 1 of 5 starts of NbBr5* on the clean face didn't stay as they were. The lowest of those became NbBr3* + 2 Br*, 0.40 eV below the given state, which may be short-lived.", "On PET-MAD 44 of 112 starts of NbBr5* on the clean face broke up, so it may split as it lands. Its state is only the lowest that stayed whole.", "Br*, with the layer, moves an atom of the slab by about 1.21 Å, so it doesn't simply lie on the face as that was cut.", "The top, with the layer, moves an atom of the slab by about 1.19 Å, so it doesn't simply lie on the face as that was cut."]}, "run_times": ["a search for a fragment's layers with the learned potential PET-MAD (109 atoms): 3,248 s on 16 vCPUs (AMD EPYC).", "anneals by molecular dynamics, and relaxations with a learned potential, and not DFT (97 atoms): 101 s on one shared H100.", "relaxations with a learned potential, and not DFT (97 atoms): 2 s on one shared H100.", "rev-vdW-DF2 relaxation of a slab in our DFT code, 5 runs (97 atoms): 84 to 143 s each on 16 vCPUs (AMD EPYC).", "rev-vdW-DF2 single point on a slab in our DFT code, with a search for lower electronic states, 3 runs (97 atoms): 22 to 611 s each on 16 vCPUs (AMD EPYC, Intel Xeon).", "a search for a fragment's poses with the learned potential PET-MAD (93 atoms): 1,424 s on 16 vCPUs (Intel Xeon).", "a search for a step's saddles with the learned potential PET-MAD, 3 runs (93 to 103 atoms): 370 to 1,336 s each on 16 vCPUs (AMD EPYC, Intel Xeon).", "a search for a fragment's poses among spectators with the learned potential PET-MAD (103 atoms): 1,296 s on 16 vCPUs (AMD EPYC).", "rev-vdW-DF2 search for a saddle and its ends in our DFT code, with the learned potential PET-MAD choosing the steps, 3 runs (103 atoms): 443 to 1,864 s each on 16 vCPUs (AMD EPYC, Intel Xeon).", "r²SCAN+rVV10 single point on a slab in our DFT code, with a search for lower electronic states (97 atoms): 157 s on 16 vCPUs (AMD EPYC).", "optB88-vdW single point on a slab in our DFT code, with a search for lower electronic states (97 atoms): 45 s on 16 vCPUs (AMD EPYC).", "RPBE single point on a slab in our DFT code, with a search for lower electronic states (97 atoms): 41 s on 16 vCPUs (AMD EPYC).", "rev-vdW-DF2 single point on a slab in our DFT code, with a search for lower electronic states (103 atoms): 237 s on 32 vCPUs (AMD EPYC).", "r²SCAN+rVV10 single point on a slab in our DFT code, with a search for lower electronic states (103 atoms): 393 s on 32 vCPUs (AMD EPYC).", "optB88-vdW single point on a slab in our DFT code, with a search for lower electronic states (103 atoms): 141 s on 32 vCPUs (AMD EPYC).", "RPBE single point on a slab in our DFT code, with a search for lower electronic states (103 atoms): 150 s on 32 vCPUs (AMD EPYC).", "rev-vdW-DF2 force constants of an adsorbate by finite differences in our DFT code (103 atoms): 1,313 s on 16 vCPUs (AMD EPYC)."]}